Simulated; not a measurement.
{"formula": "La6Mg23Bi", "space_group": "Fm-3m", "property": "electric field gradients and quadrupole couplings", "method": {"name": "r²SCAN", "program": "dft", "known_error": "In our tests on 74 crystals, 83 quadrupole couplings of various elements lay typically 10% from the measured ones, and within 25% four times in five, though small ones can be far off."}, "notes": ["The gradients are for atoms at rest. Vzz is the tensor's principal value of largest size. A coupling is the size of eQVzz/h, for the isotope's tabulated quadrupole moment Q (Stone, IAEA, INDC(NDS)-0833, 2021). A site's number counts its element's sites in the structure's order.", "Spin–orbit coupling is left out, which can move the gradients at and beside Bi. In our tests it moved some heavy elements' by next to nothing, and Bi's in Bi₂Se₃ by over half."], "caution": "Some of these results are doubtful; see the notes after them.", "values": {"sites": {"La": {"Vzz_1e21_V_per_m2": 1.0, "asymmetry": 0.0, "Vzz_axis": "along ⟨100⟩ (towards a neighbouring Bi)", "isotope": "139La", "quadrupole_coupling_size_MHz": 4.99, "highest_NQR_line_MHz": 1.07}, "Mg1": {"Vzz_1e21_V_per_m2": 0.0}, "Mg2": {"Vzz_1e21_V_per_m2": -0.26, "asymmetry": 0.62, "isotope": "25Mg", "quadrupole_coupling_size_MHz": 1.25, "highest_NQR_line_MHz": 0.352}, "Mg3": {"Vzz_1e21_V_per_m2": -0.24, "asymmetry": 0.0, "isotope": "25Mg", "quadrupole_coupling_size_MHz": 1.13, "highest_NQR_line_MHz": 0.34}, "Mg4": {"Vzz_1e21_V_per_m2": 0.27, "asymmetry": 0.0, "isotope": "25Mg", "quadrupole_coupling_size_MHz": 1.32, "highest_NQR_line_MHz": 0.396}, "Bi": {"Vzz_1e21_V_per_m2": 0.0}}}, "structure": {"cell": {"a": 14.729}, "sites": [["La", "24e", 0.2801, 0, 0], ["Mg", "4a", 0, 0, 0], ["Mg", "24d", 0, 0.25, 0.25], ["Mg", "32f", 0.1243, 0.1243, 0.1243], ["Mg", "32f", 0.3284, 0.3284, 0.3284], ["Bi", "4b", 0.5, 0.5, 0.5]], "relaxed_in": "r²SCAN", "starting_structure": "a guess, made by putting other elements into another crystal's structure, and relaxing or resizing it with learned potentials"}, "ground_state": {"method": "r²SCAN", "program": "dft", "energy_above_hull_meV_per_atom": 0, "magnetic_order": "none"}, "notes_on_the_results": {"notes": ["At La, a coarser mesh of k-points changes the gradient by 10%.", "Among the atoms of La, Vzz lies along 3 different directions.", "At Mg2, Mg3 and Mg4, a coarser mesh of k-points may change the gradient by up to a quarter, or by 0.04 × 10²¹ V/m² where it is small."]}, "run_times": {"this_property": ["r²SCAN single point with electric field gradients (30 atoms, 5×5×5 k-mesh): 14 s on 16 vCPUs (Intel Xeon).", "r²SCAN single point with electric field gradients (30 atoms, 4×4×4 k-mesh): 51 s on 4 vCPUs (Intel Xeon).", "Together these used 7.1 vCPU-minutes."]}}